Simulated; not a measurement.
{"material": "amorphous Nb₃₄Te₆₆ oxide", "family": "optical oxide films and glasses", "design": {"base": "Te", "second": "Nb", "second_percent": 34, "third": null, "third_percent": 0, "fourth": null, "fourth_percent": 0}, "nominal_atomic_percent": {"Nb": 10.73, "O": 68.45, "Te": 20.82}, "method": "One cell of this glass, which learned potentials quenched from the melt and DFT then relaxed. One cell's values scatter about the glass's. Springs kept the hot anions from pairing. So fast a quench leaves more disorder than a real glass has, and the composition may really crystallise or unmix. VASP then calculated the cells in r²SCAN+rVV10 at one k-point, without spin. A cell counts as relaxed if no force is over 0.15 eV/Å. A learned potential proposes how the ions follow a strain or a field, and directions in which it slides are pinned. That can leave one cell's modulus a fifth too high. The moduli are Voigt's averages, an upper bound. Neighbours are counted within 1.32 times the cation's usual distance to its three nearest anions, and their means are over the cations. The mean bond length averages each kind of bond's median. The formation energy is from the elements' crystals and molecules, whose runs had their own cutoff and k-meshes, with no correction. The electrons' responses are plain r²SCAN's. The spectrum is of independent electrons on a finer mesh, with the empty bands raised by HSE06's shift. Tauc's line is fitted where α is 30,000 to 200,000 per cm, and no gap is given where it ends well below the cells' lowest transitions. The index is at 633 nm, from ε∞ in a finite field, with that spectrum's dispersion.", "check_against_measurements": {"summary": "Against measurements on dense films and bulk glasses of oxides and oxynitrides, this method's mean error, and its root-mean-square error in a change, were: density 1% low and 5% (45 cases); Young's modulus 18% low and 21% (29 cases); index 1% high and 3% (34 cases); dielectric constant κ 3% low and 37% (76 cases); Tauc gap 13% low and 23% (31 cases, and 1 with no value). Over amorphous materials of all sorts, they were 1% high and 2% for 50 bond lengths, and 1% high and 13% for 53 coordination numbers. No formation energy or thermal conductivity was compared.", "properties": {"density": {"bar": "met", "least_change_taken_as_resolved": "12%"}, "Young's modulus": {"bar": "missed, with an error in a change of 21% (23% among films), against a bar of 11% and 64% for predicting no change", "least_change_taken_as_resolved": "26%"}, "refractive index": {"bar": "missed, with an error in a change of 4.1% among films, against a bar of 3.5% and 19% for predicting no change", "least_change_taken_as_resolved": "7%"}, "dielectric constant κ": {"bar": "missed, with an error in a change of 37% (45% among films), against a bar of 15% and 90% for predicting no change", "least_change_taken_as_resolved": "57%"}, "Tauc gap": {"bar": "missed, with an error in a change of 23%, against a bar of 9% and 39% for predicting no change", "least_change_taken_as_resolved": "26%"}, "mean bond length": {"bar": "missed, with an error in a change of 2.7% among films, against a bar of 2% and 22% for predicting no change", "least_change_taken_as_resolved": "4%"}, "mean coordination number": {"bar": "missed, with an error in a change of 13% (15% among films), against a bar of 10% and 69% for predicting no change", "least_change_taken_as_resolved": "17%"}}}, "atoms_in_the_cell": {"Nb": 10, "O": 67, "Te": 21}, "density_g_per_cm3": 5.049, "youngs_modulus_gpa": 58.666, "mean_coordination": 4.677, "mean_bond_length_angstrom": 1.966, "formation_energy_ev_per_atom": -1.723, "static_dielectric_constant": 24.099, "refractive_index": 2.169, "tauc_gap_ev": 3.353, "bulk_modulus_gpa": 37.437, "shear_modulus_gpa": 23.678, "electronic_dielectric_constant": 4.422, "hse06_gap_between_levels_at_gamma_ev": 3.637, "failures": [], "structure_from_the_learned_potential": {"cubic_cell_side_angstrom": 11.458, "positions_angstrom": {"Nb": [[0.302, 5.321, 5.571], [5.613, 0.726, 4.464], [6.194, 8.856, 3.825], [0.899, 7.651, 10.168], [2.474, 2.94, 9.758], [5.934, 5.571, 4.916], [7.221, 3.509, 2.543], [11.428, 2.044, 7.246], [0.03, 1.874, 0.374], [4.364, 10.312, 8.75]], "O": [[10.487, 5.441, 0.588], [1.561, 8.542, 2.273], [6.504, 10.884, 2.802], [7.644, 2.047, 8.118], [8.562, 5.802, 10.395], [7.332, 6.993, 4.059], [3.66, 1.861, 8.901], [8.308, 9.296, 4.082], [5.21, 7.365, 5.109], [5.844, 2.106, 3.274], [2.987, 6.235, 2.771], [8.993, 4.99, 7.996], [9.849, 7.156, 2.675], [10.609, 0.453, 10.508], [2.897, 10.686, 1.699], [4.775, 8.878, 9.866], [2.389, 6.69, 11.04], [4.369, 9.157, 7.184], [9.147, 10.434, 1.402], [5.668, 0.164, 8.284], [3.859, 0.111, 3.92], [4.211, 11.118, 10.842], [5.505, 5.235, 2.981], [1.077, 11.01, 3.737], [1.364, 2.022, 5.874], [9.961, 2.769, 0.174], [0.09, 6.866, 6.749], [10.138, 2.294, 8.723], [6.99, 8.541, 1.801], [11.16, 8.003, 11.39], [0.188, 8.802, 8.624], [11.253, 0.47, 1.657], [0.719, 6.844, 4.283], [4.775, 1.708, 5.843], [8.014, 5.122, 1.697], [3.28, 4.626, 9.483], [7.126, 5.398, 6.462], [5.898, 10.155, 5.072], [6.34, 4.469, 9.217], [1.26, 3.006, 8.329], [7.346, 4.195, 4.365], [9.991, 1.408, 6.121], [2.601, 10.743, 8.598], [5.874, 3.364, 1.035], [7.429, 0.952, 5.255], [4.588, 8.92, 2.947], [4.73, 5.911, 0.445], [2.677, 7.306, 8.556], [0.388, 0.299, 7.92], [1.176, 2.72, 1.795], [0.794, 3.619, 10.887], [2.09, 9.291, 10.846], [2.006, 4.839, 6.038], [9.615, 5.464, 5.169], [1.526, 1.184, 10.526], [4.9, 6.31, 7.606], [9.023, 11.112, 8.136], [8.456, 2.34, 2.379], [2.815, 2.95, 4.049], [0.369, 4.213, 3.925], [4.552, 4.471, 5.388], [0.175, 5.992, 9.556], [6.065, 1.847, 10.306], [9.842, 0.19, 3.962], [10.608, 9.441, 5.928], [10.881, 3.903, 6.59], [3.523, 2.683, 0.05]], "Te": [[0.6, 8.701, 6.756], [7.423, 5.866, 8.756], [8.92, 11.324, 5.744], [3.714, 9.506, 0.328], [5.05, 1.701, 0.462], [3.955, 6.367, 9.91], [10.574, 4.547, 10.292], [3.195, 3.104, 5.982], [5.75, 2.135, 8.384], [4.05, 4.861, 1.817], [8.691, 4.15, 6.207], [10.781, 10.502, 2.8], [8.863, 1.01, 9.384], [0.94, 2.401, 3.663], [1.143, 6.743, 2.427], [8.906, 6.537, 0.875], [0.798, 11.037, 9.648], [3.694, 7.416, 6.775], [2.776, 10.007, 3.524], [7.316, 10.292, 1.199], [9.132, 7.585, 4.4]]}}, "structure_relaxed_by_dft": {"cubic_cell_side_angstrom": 11.547, "positions_angstrom": {"Nb": [[0.322, 5.392, 5.738], [5.683, 0.78, 4.467], [6.21, 8.985, 3.792], [0.795, 7.72, 10.237], [2.517, 3.011, 9.845], [5.854, 5.754, 5.073], [7.245, 3.689, 2.634], [11.518, 2.113, 7.314], [0.235, 2.004, 0.541], [4.665, 10.149, 9.017]], "O": [[10.472, 5.391, 0.583], [1.448, 8.622, 2.353], [6.675, 11.116, 2.829], [7.8, 2.004, 8.497], [8.498, 5.597, 10.511], [7.352, 7.096, 4.188], [3.724, 1.88, 9.08], [8.322, 9.373, 4.054], [5.16, 7.6, 4.921], [5.981, 2.194, 3.322], [2.94, 6.413, 2.857], [8.969, 4.931, 8.07], [9.806, 7.164, 2.614], [10.743, 11.207, 10.149], [2.772, 10.803, 1.642], [4.531, 8.533, 10.265], [2.414, 6.822, 10.981], [5.285, 8.738, 7.727], [9.235, 10.603, 1.421], [5.86, 0.044, 8.647], [3.933, 0.252, 3.744], [4.196, 10.869, 10.916], [5.518, 5.527, 3.006], [1.084, 11.194, 3.743], [1.353, 2.141, 5.916], [10.159, 2.587, 0.102], [0.109, 6.964, 6.897], [10.333, 2.007, 8.885], [7.049, 8.719, 1.811], [11.141, 7.943, 11.477], [0.285, 8.95, 8.701], [11.427, 0.437, 1.536], [0.638, 6.929, 4.38], [4.721, 1.682, 5.821], [7.937, 5.29, 1.694], [3.253, 4.675, 9.634], [7.159, 5.478, 6.544], [5.867, 10.296, 5.042], [6.307, 4.27, 9.162], [1.244, 3.028, 8.451], [7.348, 4.398, 4.436], [10.08, 1.465, 6.161], [3.144, 10.379, 8.192], [5.843, 3.473, 1.099], [7.448, 0.997, 5.401], [4.639, 9.221, 2.834], [4.673, 6.164, 0.495], [2.939, 7.266, 8.445], [0.581, 0.299, 7.764], [1.117, 2.913, 1.965], [0.859, 3.789, 11.061], [1.849, 9.362, 10.953], [2.052, 4.95, 6.054], [9.676, 5.598, 5.315], [1.317, 1.304, 10.582], [4.825, 6.123, 6.869], [8.973, 11.185, 7.884], [8.608, 2.663, 2.51], [2.759, 2.985, 4.08], [0.281, 4.267, 4.099], [4.666, 4.299, 5.106], [0.116, 6.019, 9.641], [6.063, 1.84, 10.555], [9.961, 0.303, 3.907], [10.617, 9.459, 6.049], [10.985, 3.968, 6.737], [3.436, 2.69, 0.143]], "Te": [[0.587, 8.792, 6.781], [7.413, 5.712, 8.894], [9.002, 11.486, 5.752], [3.465, 9.398, 0.404], [5.018, 1.839, 0.601], [4.036, 6.489, 10.01], [10.717, 4.512, 10.396], [3.327, 3.186, 5.95], [5.893, 2.031, 8.621], [4.058, 5.11, 1.908], [8.678, 4.268, 6.189], [10.892, 10.668, 2.802], [9.035, 0.715, 9.404], [0.878, 2.478, 3.862], [1.067, 6.832, 2.541], [8.941, 6.568, 0.812], [0.955, 11.17, 9.517], [3.936, 7.759, 6.814], [2.832, 10.259, 3.49], [7.405, 10.468, 1.229], [9.161, 7.688, 4.356]]}}, "run_times": ["melt and quench on the learned potential PET-MAD-S 1.6 (with VASP's single points, to correct its pressure), 6 runs (98 to 102 atoms): 7,329 to 10,074 s each on 4 vCPUs (AMD EPYC).", "r²SCAN+rVV10 relaxation in VASP, 6 runs (98 to 102 atoms): 715 to 2,397 s each on 16 vCPUs (AMD EPYC, Intel Xeon).", "r²SCAN response to a field in VASP, 4 runs (98 to 102 atoms): 2,043 to 2,975 s each on 16 vCPUs (AMD EPYC, Intel Xeon).", "r²SCAN+rVV10 force constants in VASP, 4 runs (98 to 102 atoms): 529 to 954 s each on 16 vCPUs (AMD EPYC, Intel Xeon).", "r²SCAN+rVV10 elastic constants in VASP, 6 runs (98 to 102 atoms): 858 to 1,390 s each on 16 vCPUs (AMD EPYC, Intel Xeon).", "HSE06 levels in VASP, 4 runs (98 to 102 atoms): 214 to 355 s each on 16 vCPUs (AMD EPYC, Intel Xeon).", "r²SCAN optical spectrum in VASP, 4 runs (98 to 102 atoms): 550 to 1,956 s each on 16 vCPUs (AMD EPYC, Intel Xeon)."]}